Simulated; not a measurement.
{"series": "Crystals of M(C10H10F7O2)3(bipy) (C10H10F7O2 is CC(C)(C)C(=O)C=C([O-])C(F)(F)C(F)(F)C(F)(F)F; bipy is c1ccnc(c1)-c1ccccn1)", "what_changes": "the metal M, or the crystal's form", "about": "These values are gathered from the members' own records, and the series may have further members that aren't given here. A pair of members is compared in the methods that have both. The methods disagree on it if two put it in opposite orders, each by more than any stated margin, and it's otherwise too close to tell if one is within that margin. Signs are counted likewise. A percentage is null where the mean size is within the margin. Agreement between methods doesn't show that they're right.", "quantities": [{"quantity": "the static energy of sublimation, in kJ/mol", "methods_and_checks": ["Plane-wave PAW DFT in VASP 6.6.1, at 520 eV, without spin–orbit coupling. rev-vdW-DF2 relaxed the crystal, with its cell and in its starting symmetry unless a mode at Γ proved clearly unstable, and the free molecule. r²SCAN-D4, r²SCAN+rVV10 and, in all but the dearest crystals, PBE0-D4 are single points on those structures. The compound is taken to stay this crystal and to evaporate whole: melting, other crystal forms, the loss of a ligand and decomposition weren't calculated, so a value doesn't show that it can be sublimed. In a check against measurements, rev-vdW-DF2 met our marks for enthalpies and temperatures, but missed our mark for changes between like compounds. They're mostly halides, carbonyls, cyclopentadienyls and β-diketonates, with no amide or alkoxide. Some vibrations, single points and gases' shapes were redone after its first scores. On 69 measured crystals the enthalpy's mean error was 13% in rev-vdW-DF2, 13% in r²SCAN-D4, 19% in r²SCAN+rVV10 and 11% in PBE0-D4, with biases of +8%, +3%, +17% and +3%. Part of that is the measurements', as two of one compound differ by 13% on average, in the 39 that have several. In rev-vdW-DF2 the change between 92 like pairs was off by 14 kJ/mol (81% of its mean size), with the right sign in 40 of the 53 changes of 10 kJ/mol or more. On 29, the kelvins at which a measured pressure is reached were off by 8%, 12%, 8% and 12%, in that order of methods, and the pressures by a mean 1.0, 1.6, 1.0 and 1.7 powers of ten. For the 16 metal-organics, hypothetical packings included, log10 of the calculated pressure over the measured one averaged +1.2, +1.9, +0.1 and +2.4, and 9 M(acac)3's entropies of sublimation were 12 to 20% too high, which r²SCAN+rVV10's high enthalpies offset. Hypothetical packings were off by 24% in 25 enthalpies and 15% in 6 temperatures, in rev-vdW-DF2. The worst temperature, ZrBr4's, was off by -44%."], "members": [{"member": "Y(C10H10F7O2)3(bipy) in P2_1/c, hypothetical, packed as its analogue in COD 7224101", "rev-vdW-DF2": 193.0, "r²SCAN-D4": 177.1, "r²SCAN+rVV10": 219.1, "PBE0-D4": 159.2}, {"member": "Gd(C10H10F7O2)3(bipy) in P2_1/c, hypothetical, packed as its analogue in COD 7224101", "rev-vdW-DF2": 193.4, "r²SCAN-D4": 177.7, "r²SCAN+rVV10": 219.4, "PBE0-D4": 160.2}, {"member": "Dy(C10H10F7O2)3(bipy) in P2_1/c, COD 7224101", "rev-vdW-DF2": 192.9, "r²SCAN-D4": 177.2, "r²SCAN+rVV10": 218.9, "PBE0-D4": 159.9}, {"member": "Lu(C10H10F7O2)3(bipy) in P2_1/c, hypothetical, packed as its analogue in COD 7224101", "rev-vdW-DF2": 195.8, "r²SCAN-D4": 177.7, "r²SCAN+rVV10": 222.3, "PBE0-D4": 159.4}], "agreement": {"margin": 2.0, "all methods": {"on_each_member's_sign": {"agree": 4, "disagree": 0}, "on_each_pair's_order": {"agree": 0, "disagree": 0, "too_close_to_tell": 6}}, "r²SCAN-D4 against rev-vdW-DF2": {"on_each_member's_sign": {"agree": 4, "disagree": 0}, "on_each_pair's_order": {"agree": 0, "disagree": 0, "too_close_to_tell": 6}, "mean_difference": -16.4, "mean_absolute_difference_as_percent_of_the_mean_size": 8.4, "mean_absolute_difference_in_changes_between_members_as_percent_of_their_mean_size": null}, "r²SCAN+rVV10 against rev-vdW-DF2": {"on_each_member's_sign": {"agree": 4, "disagree": 0}, "on_each_pair's_order": {"agree": 3, "disagree": 0, "too_close_to_tell": 3}, "mean_difference": 26.1, "mean_absolute_difference_as_percent_of_the_mean_size": 13.5, "mean_absolute_difference_in_changes_between_members_as_percent_of_their_mean_size": null}, "PBE0-D4 against rev-vdW-DF2": {"on_each_member's_sign": {"agree": 4, "disagree": 0}, "on_each_pair's_order": {"agree": 0, "disagree": 0, "too_close_to_tell": 6}, "mean_difference": -34.1, "mean_absolute_difference_as_percent_of_the_mean_size": 17.6, "mean_absolute_difference_in_changes_between_members_as_percent_of_their_mean_size": null}}}]}